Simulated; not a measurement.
{"formula": "K2Mn2Br7", "space_group": "P-1", "property": "Bader charges", "method": {"name": "r²SCAN+U+rVV10 (U = 1.7 eV on Mn), with Bader's analysis of the density", "program": "our DFT code", "known_error": "In our tests on over 100 crystals, our DFT code's and VASP's mean charges of an element differed by 0.01 e in the median, and by about 0.3 e at most, in perchlorates, where our DFT code's match a calculation with all the electrons."}, "notes": ["Sites are numbered by element in the order of the structure's list, and are given only where an element's atoms differ by 0.05 e or more.", "A Bader charge is not an oxidation state: in a salt it's usually smaller, and in an alloy it also counts how the atoms share the space.", "Our own script averages the atoms' charges, and gives any maximum of the density on a bond between two like atoms of a non-metal or metalloid to those atoms.", "The remaining notes are on the crystal's structure and ground state.", "In our tests on five chlorides and bromides, the gap in r²SCAN with a U was up to 1.5 eV too narrow.", "r²SCAN+U+rVV10 can choose the wrong magnetic order, or give one to a crystal that really has none."], "values": {"mean_charges_e": {"K": 0.87, "Mn": 1.37, "Br": -0.64}, "charges_of_unlike_sites_e": {"Br1": -0.58, "Br2": -0.62, "Br3": -0.67, "Br4": -0.66}, "mean_basin_volumes_Å3": {"K": 22.8, "Mn": 12.8, "Br": 39.0}}, "structure": {"cell": {"a": 5.982, "b": 7.646, "c": 8.366, "alpha": 69.51, "beta": 89.58, "gamma": 88.51}, "sites": [["K", "2i", 0.2161, 0.531, 0.2415], ["Mn", "2i", 0.157, 0.997, 0.7017], ["Br", "1a", 0, 0, 0], ["Br", "2i", 0.2514, 0.0104, 0.3911], ["Br", "2i", 0.2769, 0.6663, 0.8375], ["Br", "2i", 0.2781, 0.3198, 0.6454]], "relaxed_in": "r²SCAN+U+rVV10 (U = 1.7 eV on Mn)", "starting_structure": "a calculated one from the Alexandria database"}, "ground_state": {"method": "r²SCAN+U+rVV10", "program": "our DFT code", "energy_above_hull_meV_per_atom": 92, "magnetic_order": "ferromagnetic", "kind_of_order_is_decided_in_this_method": false}, "notes_on_the_results": {"notes": ["The basins leave out 4% of the cell, where the density is under 0.001 electrons per bohr³.", "The remaining notes are on the crystal's structure and ground state.", "The crystal's relaxation began in space group C2/m with 11 atoms in the primitive cell, and didn't keep that symmetry."]}, "run_times": {"this_property": ["Our DFT code, r²SCAN+U+rVV10 single point with Bader charges (22 atoms, 64 k-points, spin-polarised): 2.5 min on 16 vCPUs (Intel Xeon)."]}}